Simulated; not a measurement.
{"formula": "Cs2EuNb6Br18", "space_group": "R-3", "property": "Bader charges", "method": {"name": "r²SCAN+rVV10, with Bader's analysis of the density", "program": "our DFT code", "known_error": "In our tests on over 100 crystals, our DFT code's and VASP's mean charges of an element differed by 0.01 e in the median, and by about 0.3 e at most, in perchlorates, where our DFT code's match a calculation with all the electrons."}, "notes": ["Sites are numbered by element in the order of the structure's list, and are given only where an element's atoms differ by 0.05 e or more.", "A Bader charge is not an oxidation state: in a salt it's usually smaller, and in an alloy it also counts how the atoms share the space.", "Our own script averages the atoms' charges, and gives any maximum of the density on a bond between two like atoms of a non-metal or metalloid to those atoms.", "The remaining notes are on the crystal's structure and ground state.", "r²SCAN can make the volume of a compound of divalent Eu 5% too small.", "r²SCAN puts europium's filled 4f states too high, so the real gap may be much wider than r²SCAN's.", "r²SCAN+rVV10 can choose the wrong magnetic order, or give one to a crystal that really has none."], "caution": "The crystal's structure or ground state is in some doubt; see the notes after the results.", "structure": {"cell": {"a": 9.905, "c": 27.345}, "sites": [["Cs", "6c", 0, 0, 0.2771], ["Eu", "3a", 0, 0, 0], ["Nb", "18f", 0.0336, 0.1867, 0.5438], ["Br", "18f", 0.0323, 0.2608, 0.9375], ["Br", "18f", 0.0409, 0.2293, 0.3917], ["Br", "18f", 0.0608, 0.2507, 0.1658]], "relaxed_in": "r²SCAN+rVV10", "starting_structure": "a calculated one from the Open Quantum Materials Database"}, "values": {"mean_charges_e": {"Cs": 0.86, "Eu": 1.62, "Nb": 1.23, "Br": -0.59}, "charges_of_unlike_sites_e": {"Br1": -0.69, "Br2": -0.56, "Br3": -0.53}, "mean_basin_volumes_Å3": {"Cs": 36.5, "Eu": 20.6, "Nb": 14.8, "Br": 32.9}}, "ground_state": {"method": "r²SCAN+rVV10", "program": "our DFT code", "energy_above_hull_meV_per_atom": 0, "magnetic_order": "ferromagnetic", "kind_of_order_is_decided_in_this_method": false}, "notes_on_the_results": {"notes": ["The remaining notes are on the crystal's structure and ground state.", "The magnetic order is undecided, since the lowest states are too close to rank with confidence. The spins lie 9.9 Å or more apart and hardly couple, so they would be paramagnetic at all but the lowest temperatures."]}, "run_times": {"this_property": ["Our DFT code, r²SCAN+rVV10 single point with Bader charges (27 atoms, 128 k-points, spin-polarised): 4.0 min on 16 vCPUs (AMD EPYC)."]}}